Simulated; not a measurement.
{"material": "NiSb with Zn on 4 of 10 Ni sites and Pb on 2 of 10 Sb sites", "family": "alloyed compounds of solder joints and wire bonds", "design": {"compound": "NiSb", "pad_additive": "Zn", "pad_percent": 40, "solder_additive": "Pb", "solder_percent": 20}, "formula": "Ni3Zn2Sb4Pb", "started_from": "a measured structure of the plain compound (Acta Chemica Scandinavica 23, 2621, 1969; Crystallography Open Database 1538728)", "space_group_of_that_start": "P6_3/mmc", "method": "r²SCAN, at 0 K, with the cell and atoms relaxed and without spin–orbit coupling", "check_against_measurements": {"summary": "For plain compounds the change of volume passed its check against diffraction, where differences between two missed by 1.6 percentage points (root mean square, 106 crystals), or 2.1 for those of Fe and Co (19). So did an additive's effect on it in alloys without Fe or Co, missing by 0.8 in 10 series. The heat was compared with calorimetry on 52 crystals, and on 11 additions, whose effects it missed by 3.7 kJ for each mole of atoms, against a bar of 2.5, and the energy above rivals is unchecked.", "properties": {"change of volume": {"bar": "missed, with an error in an additive's effect of 1.01 percentage points in alloys with Fe or Co, the only ones that missed, against a bar of 1 and 1.7 for predicting no change", "least_change_taken_as_resolved": "2.2 percentage points"}, "heat of reaction": {"bar": "missed, with an error in a change of 11 kJ for each mole of atoms, against a bar of 8 and 27 for predicting no change", "least_change_taken_as_resolved": "11.1 kJ/mol of atoms"}}}, "warnings": "The compound is in the lowest of the ordered structures that were tried, which isn't always the one that is known, and it may form only when hot or under pressure. Most measured compounds of Cu, Ni, Fe and Co give out more heat than is calculated, so a positive heat needn't mean that one doesn't form. The rivals are the elements and a list of binary compounds, calculated in the same way, with no solid solutions or ternary compounds. Phonons aren't tested.", "volume_change_on_forming_from_the_solid_elements_percent": -10.77, "heat_of_formation_kJ_per_mole_of_atoms": -11.74, "energy_above_its_rivals_kJ_per_mole_of_atoms": 6.03, "rivals_lowest_mixture_by_shares_of_the_atoms": {"Pb": 0.1, "Ni2Zn11": 0.236, "NiSb": 0.255, "NiSb2": 0.409}, "largest_move_of_an_atom_on_relaxing_angstrom": 0.26, "largest_strain_of_the_cells_shape_percent": 4.6, "passes_the_test_of_stability": false, "test_of_stability": "On relaxing, no atom moves by over 0.6 Å and the cell's shape strains by at most 12%. The crystal also lies at most 5 kJ for each mole of atoms above its rivals, or, if the compound without additives already lies above its own rivals, at most 5 kJ more than that.", "volume_cubic_angstrom_per_atom": 19.449, "density_g_per_cm3": 8.547, "structure_before_relaxing": {"cell_angstrom": [[6.7302, 0.0, 0.0], [-0.0, 7.0896, 0.0], [-0.5068, -3.5448, 8.1229]], "symbols": ["Ni", "Ni", "Pb", "Sb", "Ni", "Zn", "Sb", "Sb", "Ni", "Zn", "Sb", "Pb", "Ni", "Zn", "Sb", "Sb", "Ni", "Zn", "Sb", "Sb"], "fractional_positions": [[0.8, 0.4, 0.8], [0.5, 0.5, 0.0], [0.45, 0.18333, 0.7], [0.15, 0.61667, 0.9], [0.6, 0.8, 0.6], [0.3, 0.9, 0.8], [0.25, 0.58333, 0.5], [0.95, 0.01667, 0.7], [0.0, 0.0, 0.0], [0.7, 0.1, 0.2], [0.65, 0.78333, 0.9], [0.35, 0.21667, 0.1], [0.4, 0.2, 0.4], [0.1, 0.3, 0.6], [0.05, 0.98333, 0.3], [0.75, 0.41667, 0.5], [0.2, 0.6, 0.2], [0.9, 0.7, 0.4], [0.85, 0.38333, 0.1], [0.55, 0.81667, 0.3]]}, "structure_after_relaxing": {"cell_angstrom": [[6.582, 0.0084, 0.2164], [0.0089, 7.2799, -0.0237], [-0.2384, -3.6677, 8.1221]], "symbols": ["Ni", "Ni", "Pb", "Sb", "Ni", "Zn", "Sb", "Sb", "Ni", "Zn", "Sb", "Pb", "Ni", "Zn", "Sb", "Sb", "Ni", "Zn", "Sb", "Sb"], "fractional_positions": [[0.82902, 0.40535, 0.801], [0.51212, 0.52788, 0.01291], [0.47048, 0.19413, 0.70789], [0.15437, 0.61923, 0.92397], [0.59794, 0.78705, 0.59764], [0.28964, 0.87651, 0.78767], [0.2738, 0.56673, 0.47527], [0.91951, 0.02353, 0.7188], [-0.00834, -0.01015, -0.00649], [0.70239, 0.10021, 0.20076], [0.67025, 0.76024, 0.88666], [0.3383, 0.23458, 0.09893], [0.40361, 0.19578, 0.39753], [0.09935, 0.2953, 0.59174], [0.07452, 0.98232, 0.27803], [0.7259, 0.42006, 0.51903], [0.17857, 0.61506, 0.20994], [0.8958, 0.70701, 0.40633], [0.8555, 0.38339, 0.08144], [0.51728, 0.81578, 0.31095]]}, "additives_sites": "One ordered arrangement, the lowest that the learned potential PET-MAD found on relaxing candidates. It also gave the starting volume.", "run_times": ["search of arrangements with the learned potential PET-MAD (20 atoms): 87 s on 16 vCPUs (AMD EPYC).", "r²SCAN relaxation of the cell, 2 runs (20 atoms): 668 to 2,888 s each on 16 vCPUs (AMD EPYC, Intel Xeon).", "r²SCAN bands in the DFT code (20 atoms): 235 s on 16 vCPUs (Intel Xeon)."]}